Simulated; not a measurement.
{"formula": "LiH2At", "space_group": "Cmcm", "property": "refractive index and optical absorption", "method": {"name": "r²SCAN with spin–orbit coupling, by independent particles, with the shift that would give HSE06's gap without the coupling, and without excitons, local fields or phonons", "program": "dft", "known_error": "In our tests it missed 15 measured gaps of compounds of Tl, Pb or Bi by 0.4 eV on average, mostly too low, and eight refractive indices were 4% too high."}, "notes": ["Each transition is smeared by 0.1 eV, which limits how well an onset is placed.", "Local fields would lower the index and the absorption most for light polarised perpendicular to its layers. In our tests on four layered semiconductors, that index less the one within the layers was 0.2 to 0.6 too high, so a large birefringence may be half the real one, and a small one many times too small or of the wrong sign.", "The onsets rest on HSE06's gap, which is too narrow in such halides, and leave out excitons, which lower a real edge and so take back part of that error. In our tests on five, that gap lay from 1.5 eV under the measured edge of absorption to 0.3 above it.", "The remaining notes are on the crystal's structure and ground state.", "Nearly all the compounds of At from which the hull is built are copies of like elements' compounds, so a missing competing phase is likelier than usual.", "Spin–orbit coupling, left out unless a result names it, is strong in At. In our r²SCAN tests it raised four astatides' formation energies by 0.2 eV per At atom, lowered KAtF₄'s by as much, and narrowed the astatides' gaps by up to 0.9 eV.", "The gap in r²SCAN+rVV10 is typically 20 to 30% too narrow, by our tests.", "With spin–orbit coupling a gap in r²SCAN+rVV10 is usually too narrow, so it needn't be nearer the real one than the gap without."], "values": {"refractive_index_at_long_wavelengths": 1.86, "electronic_permittivity": 3.45, "refractive_index_at_589_nm": 1.92, "refractive_index_at_589_nm_by_polarisation": {"along a": 1.93, "along b": 1.88, "along c": 1.95}, "birefringence_at_long_wavelengths": 0.064, "birefringence_at_589_nm": 0.07, "abbe_number": 19, "onset_of_direct_absorption_at_1_per_μm_eV": 4.58, "onset_above_band_gap_eV": 0.18, "onset_of_direct_absorption_at_10_per_μm_eV": 4.71, "direct_absorption_at_589_nm_per_μm": 0, "efficiency_of_an_ideal_solar_cell_0.5_μm_thick_by_direct_absorption_percent": 0.0}, "structure": {"cell": {"a": 4.82, "b": 14.055, "c": 4.976}, "sites": [["Li", "4c", 0, 0.245, 0.25], ["H", "8f", 0, 0.4396, 0.6751], ["At", "4c", 0, 0.8579, 0.25]], "relaxed_in": "r²SCAN+rVV10", "starting_structure": "a guess, made by putting other elements into another crystal's structure, with its cell estimated from like compounds, by learned potentials and a fit to DFT's volumes"}, "ground_state": {"method": "r²SCAN+rVV10", "program": "dft", "energy_above_hull_meV_per_atom": 18, "magnetic_order": "none"}, "notes_on_the_results": {"notes": ["Every transition is moved up by 0.30 eV, which without the coupling would make the least direct gap 5.33 eV, as in HSE06. The coupling narrows r²SCAN's least direct gap by 0.74 eV, to 4.29 eV, which the shift makes 4.58 eV. It narrows r²SCAN's band gap by 0.72 eV, and the same change turns the 5.13 eV in HSE06 into 4.40 eV.", "The polarisations' onsets lie close together: their spread, from where one reaches 1 per μm to where all do, is 0.01 eV.", "Up to 12 eV, the mean ε₂, smoothed by 0.1 eV, has peaks of 5.9 at 6.5 eV, 6.1 at 7.4 eV and 2.8 at 10.1 eV.", "Without the coupling, by the same functional and shift, absorption would reach 1 per μm at 5.33 eV, which is 0.20 eV above its band gap of 5.13 eV; the index at 589 nm would be 1.89; the Abbe number would be 23.5; a film's efficiency would be 0.0%."]}, "run_times": {"this_property": ["r²SCAN single point, 2 runs (8 atoms): 7 s (75 k-points) and 12 s (216 k-points) on 4 vCPUs (Intel Xeon).", "r²SCAN single point with band energies, 2 runs (8 atoms, 75 k-points): 11 s (bands at 32 k-points) and 13 s (bands at 64 k-points) on 4 vCPUs (Intel Xeon).", "HSE06 single point with band energies (8 atoms, 36 k-points, bands at 8 k-points): 12 s on 16 vCPUs (Intel Xeon).", "r²SCAN+SOC single point with band energies (8 atoms, 75 k-points, with a search for the band edges over many further k-points): 51 s on 16 vCPUs (Intel Xeon).", "r²SCAN+SOC single point with independent-particle optics (8 atoms, 100 k-points, 6,400-point k-mesh for the optics, 66 empty bands): 36 min on 16 vCPUs (Intel Xeon).", "r²SCAN single point with independent-particle optics (8 atoms, 100 k-points, 6,400-point k-mesh for the optics, 33 empty bands): 1.8 min on 16 vCPUs (Intel Xeon).", "r²SCAN single point with independent-particle optics (8 atoms, 120 k-points, 33 empty bands, k·p interpolation between the k-points): 46 s on 4 vCPUs (AMD EPYC).", "Together these used 10 vCPU-hours."]}}